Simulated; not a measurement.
{"formula": "Sn5Te4S", "space_group": "R3m", "property": "piezoelectric response", "method": {"name": "r²SCAN+rVV10, from the Berry phases and stresses of strained cells, the Born charges and the vibrations at Γ, at 0 K, with the response to a field in r²SCAN", "program": "dft", "known_error": "In our tests of r²SCAN on three crystals like wurtzite, d₃₃ was 2 to 20% from the measured one, and a soft crystal's coefficients, or those whose electrons' and atoms' parts largely cancel, can be much further off."}, "notes": ["The values leave out spin–orbit coupling."], "caution": "The crystal's structure or ground state is in some doubt; see the notes after the results.", "values": {"largest_longitudinal_e_C_per_m2": null, "largest_longitudinal_d_pC_per_N": null, "largest_shear_d_pC_per_N": null, "size_of_hydrostatic_d_pC_per_N": null, "largest_longitudinal_g_mV_m_per_N": null, "largest_thickness_coupling_k2_percent": null, "largest_shear_thickness_coupling_k2_percent": null, "largest_clamped_film_e31f_C_per_m2": null, "largest_harvesting_figure_GPa": null, "e_C_per_m2": null, "d_pC_per_N": null}, "structure": {"cell": {"a": 4.398, "c": 53.9}, "sites": [["Sn", "3a", 0, 0, 0], ["Sn", "3a", 0, 0, 0.1944], ["Sn", "3a", 0, 0, 0.3886], ["Sn", "3a", 0, 0, 0.5972], ["Sn", "3a", 0, 0, 0.7915], ["Te", "3a", 0, 0, 0.0882], ["Te", "3a", 0, 0, 0.2967], ["Te", "3a", 0, 0, 0.4911], ["Te", "3a", 0, 0, 0.8939], ["S", "3a", 0, 0, 0.6918]], "relaxed_in": "r²SCAN+rVV10", "starting_structure": "a calculated one, made by putting other elements into a structure from the Materials Project or the Crystallography Open Database and relaxing it with the learned potential PET-OMat"}, "ground_state": {"method": "r²SCAN+rVV10", "program": "dft", "energy_above_hull_meV_per_atom": 29, "magnetic_order": "none"}, "notes_on_the_results": {"notes": ["No reliable coefficients were found. A vibration at Γ is imaginary, at 41i cm⁻¹, so in r²SCAN+rVV10 the crystal would distort, unless zero-point motion or heat holds it. The response to a strain is given only at a minimum. That vibration's kinetic energy is 50% Sn, 38% Te and 13% S. Moving the atoms along the vibration at 41i cm⁻¹ would lower the space group to Cm, or further, depending on how its components are combined.", "Its numbers would have been too unsure to count in any case. In r²SCAN+rVV10 the gap is only 0.10 eV, just under our limit of 0.1 eV, below which the response to a field may not be converged.", "The remaining notes are on the crystal's structure and ground state.", "In r²SCAN+rVV10, a gap as narrow as this crystal's is often half the real one, or less."]}, "run_times": {"this_property": ["r²SCAN+rVV10 finite-difference Γ-point phonons with their ground state, 2 runs (10 atoms): 97 s (169 k-points) and 7.2 min (675 k-points) on 16 vCPUs.", "r²SCAN DFPT permittivity and Born charges with their ground state (10 atoms, 169 k-points, 968-point k-mesh for the density and further k-points of its own for the field's response): 8.7 min on 16 vCPUs (Intel Xeon).", "Together these used 4.7 vCPU-hours."]}}